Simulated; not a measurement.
{"formula": "Fe2(OH)3Cl", "space_group": "C2/m", "property": "orbital make-up of the electronic states", "method": {"name": "r²SCAN+U (U = 2.5 eV on Fe), with Löwdin's projections of the states", "program": "our DFT code", "known_error": "In our tests on eleven compounds of Cr to Ni, VASP's U, which acts on other orbitals than our DFT code's, gave the d states 1 to 9 points more of the valence edge, in one made the lowest empty state another band's, and moved the d states' centre up by up to 0.4 eV and the anion's p down by up to 0.6 in the five where those were compared, while another choice of orbitals often changes a share by 10 to 60% of itself."}, "notes": ["Our DFT code projects the states on free atoms' orbitals, made orthogonal by Löwdin's method, and our own script averages over energy, so counts and shares are approximate.", "A shell's centre is the mean energy of the middle 80% of its filled states, over all its element's atoms, and its marks are the means around their 10% and 90% points. Its count includes its share of the bonds, so a formally empty shell has one too.", "What a shell has below the lowest energy that is counted, as in the 2s bands of N, O and F, is left out, so its count can be short.", "Energies are from the valence-band top, and states are counted down to −12 eV. A shell may have gaps between its marks, so its centre is a mean and needn't be a level. Weight in a distant band can pull a mark far out, and the centre too.", "The U lowers the filled states of the shell that it acts on and raises the empty ones, so these figures depend on its size.", "The shares of the highest filled and the lowest empty state are means over any states that are degenerate with them. Those within 0.3 eV can differ, since a flatter band nearby can outweigh that state.", "The remaining notes are on the crystal's structure and ground state.", "In our tests on oxides, the gap in r²SCAN with a U missed measured ones by 0.5 eV on average, and was about as often too wide as too narrow.", "r²SCAN+U can choose the wrong magnetic order, or give one to a crystal that really has none.", "With a U, an order of the d orbitals can distort a crystal far more than it really does."], "caution": "Some of these results are doubtful; see the notes after them.", "structure": {"cell": {"a": 10.452, "b": 7.084, "c": 6.349, "beta": 119.04}, "sites": [["Fe", "2a", 0, 0, 0], ["Fe", "2c", 0, 0, 0.5], ["Fe", "4e", 0.25, 0.25, 0], ["O", "4i", 0.2275, 0, 0.1694], ["O", "8j", 0.0328, 0.1988, 0.7652], ["H", "4i", 0.2683, 0, 0.3423], ["H", "8j", 0.0342, 0.3035, 0.2747], ["Cl", "4i", 0.2888, 0, 0.7265]], "relaxed_in": "r²SCAN+U (U = 2.5 eV on Fe)", "starting_structure": "a calculated one from the Materials Cloud three-dimensional crystals database, as copied in the data set Massive Atomic Diversity"}, "values": {"filled_shells": {"Fe 3d": {"electrons_per_atom": 6.2, "centre_eV": -3.51, "lower_mark_eV": -6.0, "upper_mark_eV": -0.5}, "O 2p": {"electrons_per_atom": 5.2, "centre_eV": -4.92, "lower_mark_eV": -8.0, "upper_mark_eV": -2.2}, "H 1s": {"electrons_per_atom": 0.3, "centre_eV": -7.56, "lower_mark_eV": -8.6, "upper_mark_eV": -4.7}, "Cl 3p": {"electrons_per_atom": 5.6, "centre_eV": -3.88, "lower_mark_eV": -5.4, "upper_mark_eV": -2.4}}, "shares_within_0.3_eV_of_the_valence_band_top_percent": {"Fe 3d": 94, "O 2p": 4, "the rest": 2}, "shares_within_0.3_eV_of_the_conduction_band_bottom_percent": {"Fe 3d": 25, "H 1s": 19, "O 2p": 2, "Cl 3p": 1, "the rest": 53}, "shares_of_the_highest_filled_state_percent": {"Fe 3d": 93, "O 2p": 6, "the rest": 1}, "shares_of_the_lowest_empty_state_percent": {"H 1s": 23, "Fe 3d": 7, "O 2p": 1, "the rest": 69}}, "ground_state": {"method": "r²SCAN+U", "program": "our DFT code", "energy_above_hull_meV_per_atom": 0, "magnetic_order": "ferrimagnetic"}, "notes_on_the_results": {"notes": ["The rest of the states lies in shells that aren't named, such as most elements' outer s, or in no orbital, as between the atoms. At the conduction-band bottom it is so large that the named shells are a poor description. Most metals' empty p shells aren't projected on, so their neighbours' counts and shares take in part of that weight.", "The remaining notes are on the crystal's structure and ground state.", "The crystal's relaxation began in space group R-3m with 18 atoms in the primitive cell, and didn't keep that symmetry.", "Its opposed Fe moments are equal, as in an antiferromagnet, and it counts as ferrimagnetic only because no symmetry relates their sites.", "The electrons with a U may settle in several states, and this is the lowest that a search found in this cell."]}, "run_times": {"this_property": ["Our DFT code, r²SCAN+U single point with density of states (18 atoms, 5×5×5 k-mesh, 10×10×10 k-mesh for the density of states, spin-polarised): 61 s on 16 vCPUs (AMD EPYC)."]}}